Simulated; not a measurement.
{"subject": "Segregation of Zn in place of Al to the (211) twin boundary of CuAl2 (θ phase)", "series": ["Guests in place of Al at the (211) twin boundary of CuAl2 (θ phase), in which the guest changes", "Zn in place of Al at the grain boundaries of CuAl2 (θ phase), in which the boundary changes"], "method": "Plane-wave PAW r²SCAN, at a cutoff of 450 eV, with no spin–orbit coupling, zero-point energy or entropy. The periodic cell has 144 sites and one guest for every 0.74 nm² of the boundary, 8.4 Å from its images. Its size is fixed, and its second boundary, whose atoms are held, is 14.1 Å away. The learned potential PET-MAD proposed forms at the boundary from 71 starts. r²SCAN relaxed 10 of those forms, mostly the likeliest to be lowest. The perfect crystal, in a cell of 96 sites, was searched likewise. Throughout, the perfect crystal included, the guest replaces one Al atom. It may prefer another sort of site, which isn't compared here. A guest beside a vacancy wasn't tried, and a large one may lie lower there. Relaxations ran to 0.015 eV/Å, looser than the program's default, on 5 k-points with a Gaussian smearing of 0.25 eV. Each energy is a single point on 27 k-points, at a smearing of 0.15 eV, with a search for lower electronic states, extrapolated to no smearing. In those the program solves a few k-points and interpolates to the rest, which isn't its default, and the search's trials take a coarser mesh. The other cells' meshes are about as dense. The other methods are such single points on r²SCAN's lowest structures, scaled to their own volume of CuAl2: PBEsol (360 eV, lengths × 1.0011) and RPBE (360 eV, lengths × 1.0199). Neighbours are an element's atoms up to 1.25 times as far as its nearest. A Bader charge is left out where the program warned that the basins are ill-defined. A segregation energy is a form's energy less that of the guest's lowest form in the perfect crystal, so a negative one means that the boundary binds it. Whether the guest would dissolve or precipitate isn't tested.", "known_errors": "In our tests on 6 cases in conducting compounds, twice the area moved the lowest segregation energy by 0.03 eV on average (3% of the mean size, and at most 0.05 eV), and the change in the work of separation by 0.02 eV on average (2% of the mean size, and at most 0.03 eV). Harder searches on other potentials found a form over 0.05 eV lower, in the bulk or at the boundary, in 1 of 20 random cases, and on the faces in 1 of 20. The wider cells were of NiAl, RuAl and TiN, the searches were in those, ZrN and TaN, and neither had a silicide or an antisite.", "lab_check": "Too few measurements could be compared to pass or fail our segregation energies in conducting compounds. Against the only one, a loosely measured free energy in NiAl, r²SCAN bound the guest too strongly, by 438% of the measured size.", "clean_boundary": {"method": "r²SCAN", "crystal": "θ phase", "disorientation_deg": 68.16, "energy_J_m2": 0.283, "excess_volume_A": -0.0, "work_of_separation_J_m2": 2.2, "roomiest_hole_radius_A": 2.11, "roomiest_hole_radius_in_the_bulk_A": 1.85, "repeat_in_coincidence_cells": 1, "found_by": "A search of 873 trials on interatomic potentials, ranked by the learned PET-MAD, varied the grains' slide, the boundary's number of atoms and its repeat, at the crystal's composition. r²SCAN relaxed the lowest candidates, and this is the lowest of those that ended soundly, or the simplest that ties with it."}, "in_the_perfect_crystal": [{"form": "in place of Al", "r²SCAN": {"site_without_the_guest": {"neighbours": "4 Cu at a mean 2.56 Å and 11 Al at a mean 3.04 Å", "Voronoi_volume_A3": 15.6}, "guest_to_neighbours_A": {"Cu": [2.56, 2.56, 2.57, 2.57], "Al": [2.7, 2.81, 2.82, 3.07, 3.07, 3.08, 3.08, 3.16, 3.16, 3.21, 3.21]}, "guest_Voronoi_volume_A3": 15.5, "largest_move_of_the_host_A": 0.03, "guest_Bader_charge_e": -0.07}}], "at_the_boundary": [{"form": "in place of Al, 0.7 Å from the plane", "such_places_per_nm2": 2.71, "r²SCAN": {"site_without_the_guest": {"neighbours": "4 Cu at a mean 2.59 Å and 9 Al at a mean 2.95 Å", "Voronoi_volume_A3": 15.4}, "guest_to_neighbours_A": {"Cu": [2.46, 2.55, 2.72, 2.74], "Al": [2.54, 2.68, 2.72, 2.77, 3.01, 3.05, 3.1]}, "guest_Voronoi_volume_A3": 15.2, "largest_move_of_the_host_A": 0.09, "guest_Bader_charge_e": -0.47, "segregation_energy_eV": -0.23}}, {"form": "in place of Al, 1.3 Å from the plane", "such_places_per_nm2": 2.71, "r²SCAN": {"site_without_the_guest": {"neighbours": "4 Cu at a mean 2.52 Å and 10 Al at a mean 3.02 Å", "Voronoi_volume_A3": 15.5}, "guest_to_neighbours_A": {"Cu": [2.47, 2.48, 2.55, 2.56], "Al": [2.58, 2.82, 2.83, 3.0, 3.05, 3.1, 3.12, 3.15, 3.16]}, "guest_Voronoi_volume_A3": 15.3, "largest_move_of_the_host_A": 0.1, "guest_Bader_charge_e": -0.09, "segregation_energy_eV": -0.21}}, {"form": "in place of Al, 1.0 Å from the plane (the tightest site)", "such_places_per_nm2": 2.71, "r²SCAN": {"site_without_the_guest": {"neighbours": "3 Cu at a mean 2.49 Å and 10 Al at a mean 2.94 Å", "Voronoi_volume_A3": 15.2}, "guest_to_neighbours_A": {"Cu": [2.48, 2.49, 2.53], "Al": [2.62, 2.68, 2.72, 2.76, 2.89, 2.96, 3.04, 3.08, 3.22]}, "guest_Voronoi_volume_A3": 15.0, "largest_move_of_the_host_A": 0.05, "guest_Bader_charge_e": -0.46, "segregation_energy_eV": -0.21}}, {"form": "in place of Al, 1.5 Å from the plane", "such_places_per_nm2": 2.71, "r²SCAN": {"site_without_the_guest": {"neighbours": "4 Cu at a mean 2.63 Å and 10 Al at a mean 2.96 Å", "Voronoi_volume_A3": 15.4}, "guest_to_neighbours_A": {"Cu": [2.58, 2.61, 2.68, 2.75], "Al": [2.6, 2.67, 2.81, 2.93, 2.95, 2.97, 3.0, 3.1, 3.22]}, "guest_Voronoi_volume_A3": 15.2, "largest_move_of_the_host_A": 0.08, "guest_Bader_charge_e": -0.35, "segregation_energy_eV": -0.17}}, {"form": "in place of Al, 1.1 Å from the plane", "such_places_per_nm2": 2.71, "r²SCAN": {"site_without_the_guest": {"neighbours": "5 Cu at a mean 2.59 Å and 9 Al at a mean 3.00 Å", "Voronoi_volume_A3": 15.3}, "guest_to_neighbours_A": {"Cu": [2.49, 2.52, 2.52, 2.61, 2.81], "Al": [2.7, 2.8, 2.86, 3.05, 3.07, 3.1, 3.11, 3.13, 3.13]}, "guest_Voronoi_volume_A3": 15.3, "largest_move_of_the_host_A": 0.07, "guest_Bader_charge_e": 0.07, "segregation_energy_eV": -0.16}}, {"form": "in place of Al, 1.4 Å from the plane (the roomiest site)", "such_places_per_nm2": 2.71, "r²SCAN": {"site_without_the_guest": {"neighbours": "3 Cu at a mean 2.57 Å and 10 Al at a mean 3.00 Å", "Voronoi_volume_A3": 16.5}, "guest_to_neighbours_A": {"Cu": [2.55, 2.64, 2.64], "Al": [2.7, 2.8, 2.87, 2.87, 2.93, 2.98, 3.02, 3.06, 3.26, 3.29]}, "guest_Voronoi_volume_A3": 16.4, "largest_move_of_the_host_A": 0.05, "guest_Bader_charge_e": -0.15, "segregation_energy_eV": -0.12}}], "lowest_form": {"segregation_energy_eV": {"r²SCAN": -0.23, "PBEsol": -0.22, "RPBE": -0.19}, "agreement": "The methods agree on the sign. In r²SCAN, PBEsol and RPBE the boundary binds the guest. They span 0.04 eV, or 17% of the largest."}, "cohesion": {"method": "The cell is parted at the weakest cut that was found for the clean boundary (others may be as weak) by 13 Å of vacuum, with a dipole correction, and relaxed. The change in the work of separation is the guest's energy on the faces less that in its lowest form at the boundary (Rice and Wang's measure), so a positive one strengthens it and a negative one embrittles it. This is ideal brittle parting, with no plasticity, and it matters only as far as the guest gathers there. r²SCAN relaxed 6 of the potential's forms on the faces.", "lab_check": "Too few measurements could be compared to pass or fail our changes to cohesion in conducting compounds. r²SCAN had the right sign for 0 of 2 guests that mechanical tests find to strengthen NiAl's boundaries, or for 2 of 2 with the guest left where the cut finds it. No other compound was checked.", "with_the_guest_in_its_lowest_form_on_or_just_under_either_face": {"form": "in place of Al, 0.4 Å beneath the outermost plane of a face that ends in Al and Cu, though open to the vacuum", "r²SCAN": {"site_without_the_guest": {"neighbours": "2 Cu at a mean 2.51 Å and 6 Al at a mean 2.84 Å"}, "guest_to_neighbours_A": {"Cu": [2.51, 2.55], "Al": [2.58, 2.77, 2.82, 2.85, 2.88, 2.9]}, "largest_move_of_the_host_A": 0.07, "change_in_work_function_eV": 0.03, "segregation_energy_eV": -0.43}, "change_in_work_of_separation_eV_per_guest": {"r²SCAN": -0.19, "PBEsol": -0.18, "RPBE": -0.26}, "at_this_coverage": {"r²SCAN": {"J_m2": -0.04, "percent_of_the_clean_work": -1.9}}, "agreement": "The methods agree on the sign. In r²SCAN, PBEsol and RPBE it lowers the work of separation of the boundary. They span 0.08 eV, or 31% of the largest."}, "with_the_guest_left_where_that_cut_finds_it": "the same form"}, "structure": {"about": "The lowest form at the boundary, relaxed in r²SCAN, in Å, from the guest outwards. The boundary is normal to z.", "cell": [[6.84, -4.802, 0.0], [1.689, 9.603, 0.0], [0.0, 0.0, 28.107]], "atoms": "Zn 0.00 0.00 0.00; Cu -0.76 -1.04 -2.09; Al 0.16 1.58 1.99; Cu -2.28 0.51 -1.03; Al 1.66 -1.21 1.72; Cu -2.21 0.70 1.42; Al 1.56 2.13 -0.65; Cu -0.69 -0.76 2.54; Al 0.72 -2.60 -0.65; Al -2.20 -2.02 -0.32; Al 1.62 -0.17 -2.58; Al -1.37 2.76 -0.33; Al 3.20 -0.25 -0.31; Al -0.75 1.44 -2.79; Al -0.71 -3.20 2.05; Cu 3.06 -2.67 0.26; Al 3.18 0.93 2.41; Cu 0.75 -2.50 -3.23; Al -3.11 -1.64 2.22; Cu 1.59 2.30 -3.23; Cu 0.09 3.75 -2.09; Al -3.11 -0.66 -3.07; Cu 3.92 2.12 0.25; Al -2.26 3.15 2.21; Cu 0.80 -2.29 3.77; Al 0.80 0.19 4.41; Al -2.18 0.75 3.97; Al -1.58 -3.36 -2.78; Al 2.52 3.56 1.72; Al 3.08 -2.77 -2.31; Cu 0.18 4.03 2.51; Cu 1.64 2.50 3.75; Al -0.75 -0.96 -4.64; Al -0.84 -4.78 -0.03; Al 3.92 2.03 -2.31; Al 2.32 -3.86 2.41; Al -1.52 -1.92 4.72; Cu 3.08 0.86 -4.44; Al 0.74 1.17 -5.38; Al 2.33 -5.04 -0.29; Al 3.12 -1.42 4.39; Al -0.67 2.89 4.72; Cu -1.41 5.32 -1.03; Al -2.26 4.14 -3.07; Al 0.79 -4.97 -2.58; Al 2.24 -1.47 -5.04; Al -2.27 1.71 -4.99; Cu -1.34 5.51 1.41; Cu 3.16 1.05 4.95; Al 0.10 3.84 -4.64; Cu 2.23 -3.94 -4.44; Al -0.04 -4.62 4.41; Cu -3.10 -0.62 -5.60; Al -0.11 -3.63 -5.37; Cu 2.32 -3.75 4.95; Al -3.11 -3.09 -4.98; Al -0.67 0.45 6.64; Al 0.83 -2.21 6.32; Cu -3.01 -0.40 6.12; Al -1.33 5.54 3.97; Al 1.67 2.59 6.32; Cu -1.60 -2.09 -6.77; Cu -0.76 2.72 -6.78; Cu -2.25 4.19 -5.60; Al 0.75 -1.23 -7.28; Al 2.32 -0.09 7.07; Al -1.60 0.39 -7.41; Cu -1.52 -1.88 7.27; Al -3.02 2.06 6.77; Al 3.09 0.92 -6.99; Cu -2.16 4.40 6.12; Cu -0.67 2.92 7.28; Al 2.27 -6.22 4.39; Cu 0.73 1.23 -7.93; Al 1.39 -6.28 -5.04; Al 1.60 3.57 -7.28; Al 2.24 -3.88 -6.99; Al 0.18 5.25 6.64; Cu 0.83 1.46 8.44; Cu -0.11 -3.57 -7.93; Al 1.48 -4.90 7.07; Al -3.95 -1.76 -7.72; Al -3.10 3.04 -7.72; Al -0.76 5.19 -7.41; Cu -0.01 -3.35 8.44; Al 0.00 -0.87 9.06; Al -3.00 -0.32 8.67; Cu 2.24 -0.22 -9.10; Al 2.34 -2.48 9.01; Al -1.61 -2.07 -9.33; Al -1.51 1.81 9.41; Al -0.77 2.73 -9.33; Al 3.18 2.32 9.01; Al -2.18 6.87 6.77; Cu 2.34 -0.01 9.62; Al 0.85 3.93 9.06; Al -2.16 4.48 8.67; Al -0.11 0.07 -10.07; Al 1.44 -2.56 -9.66; Al -3.09 0.63 -9.63; Al -2.36 -2.99 9.41; Al 2.28 2.25 -9.66; Cu 1.40 -5.03 -9.10; Cu 1.50 -4.82 9.62; Al 0.85 1.52 10.98; Cu -3.92 -1.69 -10.28; Cu -3.08 3.11 -10.28; Al 0.74 4.87 -10.07; Al -2.25 5.43 -9.63; Al -1.51 -0.58 11.26; Al 0.00 -3.28 10.98; Cu -3.85 -1.45 10.83; Cu -3.01 3.35 10.82; Cu -1.62 1.56 -11.52; Al 2.24 -0.11 -11.64; Al 1.50 -1.18 11.75; Al -0.66 4.23 11.26; Al -0.03 -2.35 -11.85; Al 0.82 2.45 -11.85; Al 3.80 1.02 11.47; Cu -1.50 1.91 11.97; Cu -2.46 -3.24 -11.52; Al -2.42 -0.80 -12.02; Al 2.96 -3.78 11.47; Al 2.35 3.62 11.75; Cu -2.34 -2.90 11.97; Cu -0.10 0.09 -12.63; Al 1.39 -4.91 -11.64; Al -1.58 4.00 -12.02; Al 2.89 -2.74 -12.32; Cu 0.02 0.36 13.03; Al 3.74 2.07 -12.32; Cu -0.94 -4.71 -12.63; Cu -0.82 -4.44 13.03; Al -0.85 -1.90 13.69; Cu 1.52 -1.28 -13.80; Al 2.26 1.10 13.75; Al -0.01 2.90 13.69; Al -3.82 -1.31 13.41; Al -2.97 3.49 13.41; Al -2.23 0.84 14.04; Al 1.42 -3.70 13.75; Cu 2.37 3.53 -13.80; Al -1.38 5.64 14.04"}, "run_times": ["relaxations with the learned potential PET-MAD, which propose the guest's sites, 3 runs (96 to 144 atoms): 36 to 178 s each on 16 vCPUs (AMD EPYC).", "r²SCAN relaxation, 22 runs (96 to 144 atoms): 74 to 714 s each on 8 vCPUs (AMD EPYC, AMD EPYC 9755, Intel Xeon).", "r²SCAN single point, with a search for lower electronic states, in the DFT code, 2 runs (96 atoms): 360 to 375 s each on 8 vCPUs (AMD EPYC).", "PBEsol stresses of the perfect crystal, for its lattice, in the DFT code (6 atoms): 51 s on 16 vCPUs (AMD EPYC).", "PBEsol single point, with a search for lower electronic states, in the DFT code, 2 runs (96 atoms): 139 to 158 s each on 8 vCPUs (AMD EPYC, Intel Xeon).", "RPBE stresses of the perfect crystal, for its lattice, in the DFT code (6 atoms): 49 s on 16 vCPUs (AMD EPYC).", "RPBE single point, with a search for lower electronic states, in the DFT code, 2 runs (96 atoms): 138 to 272 s each on 8 vCPUs (AMD EPYC, Intel Xeon).", "r²SCAN single point, with a search for lower electronic states, in the DFT code (144 atoms): 36 s on one H100.", "r²SCAN single point, with a search for lower electronic states, in the DFT code, 7 runs (144 atoms): 474 to 1,404 s each on 16 vCPUs (AMD EPYC, AMD EPYC 9755, Intel Xeon).", "PBEsol single point, with a search for lower electronic states, in the DFT code (144 atoms): 309 s on 16 vCPUs (Intel Xeon).", "PBEsol single point, with a search for lower electronic states, in the DFT code (144 atoms): 15 s on one H200.", "RPBE single point, with a search for lower electronic states, in the DFT code (144 atoms): 320 s on 16 vCPUs (AMD EPYC 9755).", "RPBE single point, with a search for lower electronic states, in the DFT code (144 atoms): 18 s on one H200.", "r²SCAN single point, with a search for lower electronic states, in the DFT code (144 atoms): 44 s on one H200.", "PBEsol single point, with a search for lower electronic states, in the DFT code, 2 runs (144 atoms): 22 to 24 s each on one H100.", "RPBE single point, with a search for lower electronic states, in the DFT code, 2 runs (144 atoms): 23 to 27 s each on one H100."]}